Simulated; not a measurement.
{"formula": "Ba3P3O10Cl", "space_group": "Pca2_1", "property": "relaxed structure and ground state", "method": {"name": "revPBE+D3", "program": "dft", "in_general": "The crystal is relaxed with density functional theory in a plane-wave PAW code, using revPBE+D3, with spin. That is revPBE, a GGA functional, with the D3(BJ) correction for dispersion forces. DFT starts from a learned potential's guess (PET-MAD or PET-OMat) where that lies near the starting structure, and from the starting structure too where the guess goes far. A few collinear magnetic orders are tried wherever a moment survives, and the relaxation keeps the starting symmetry unless such an order lowers it. All this is at 0 K, for perfectly ordered crystals, without zero-point energy, spin–orbit coupling or a Hubbard U."}, "values": {"volume_Å3_per_atom": 16.81, "density_g_per_cm3": 4.07, "formation_energy_eV_per_atom": -2.688, "band_gap_eV": 5.56, "least_direct_gap_eV": 5.56, "magnetic_order": "none"}, "structure": {"cell": {"a": 14.264, "b": 5.623, "c": 14.257}, "sites": [["Ba", "4a", 0.0575, 0.0097, 0], ["Ba", "4a", 0.1828, 0.4995, 0.4222], ["Ba", "4a", 0.2013, 1.0006, 0.7123], ["P", "4a", 0.0304, 0.5011, 0.6553], ["P", "4a", 0.0815, 0.5143, 0.8612], ["P", "4a", 0.1818, 0.4908, 0.1291], ["O", "4a", 0.0074, 0.5202, 0.9387], ["O", "4a", 0.0182, 0.5405, 0.7659], ["O", "4a", 0.0452, 0.2401, 0.6341], ["O", "4a", 0.0707, 0.403, 0.1234], ["O", "4a", 0.0987, 0.6775, 0.6129], ["O", "4a", 0.1358, 0.279, 0.8575], ["O", "4a", 0.1467, 0.7323, 0.8645], ["O", "4a", 0.1872, 0.7389, 0.0852], ["O", "4a", 0.2127, 0.4827, 0.2312], ["O", "4a", 0.2261, 0.2927, 0.0689], ["Cl", "4a", 0.1187, 0.9951, 0.3572]], "relaxed_in": "revPBE+D3", "starting_structure": "a measured one from the Crystallography Open Database", "before_relaxation": {"space_group": "Pca2_1", "cell": {"a": 14.277, "b": 5.597, "c": 14.159}, "sites": [["Ba", "4a", 0.0577, 0.0127, 0], ["Ba", "4a", 0.1829, 0.4991, 0.4269], ["Ba", "4a", 0.2027, 0.9973, 0.7132], ["P", "4a", 0.0349, 0.5034, 0.6515], ["P", "4a", 0.0852, 0.5137, 0.8594], ["P", "4a", 0.1774, 0.4913, 0.1316], ["O", "4a", 0.0082, 0.5182, 0.9326], ["O", "4a", 0.0298, 0.5447, 0.7604], ["O", "4a", 0.0508, 0.2467, 0.6299], ["O", "4a", 0.0676, 0.4099, 0.1254], ["O", "4a", 0.098, 0.6797, 0.605], ["O", "4a", 0.1385, 0.2804, 0.8571], ["O", "4a", 0.1481, 0.7301, 0.8671], ["O", "4a", 0.1841, 0.7352, 0.0879], ["O", "4a", 0.208, 0.4827, 0.2329], ["O", "4a", 0.2205, 0.2921, 0.0728], ["Cl", "4a", 0.1205, 0.9963, 0.3612]]}}, "measured": ["Measured at an unlisted temperature: a = 14.277 Å, b = 5.597 Å and c = 14.159 Å (Yu et al., Journal of the American Chemical Society, 2013; COD 4120694). The relaxed volume is 1.1% larger. In the measured cell, the relaxed fractional coordinates put every atom within 0.19 Å of its measured place."], "notes_on_the_results": {"notes": ["Relaxed Ba₃P₃O₁₀Cl: space group Pca2_1, 68 atoms in the primitive cell, 16.81 Å³ per atom, 4.07 g/cm³", "Neighbours: Ba1 has 9 O at 2.69 to 3.26 Å and 1 Cl at 3.23 Å [1 more O at 3.84 Å]. Ba2 has 7 O at 2.72 to 3.26 Å and 2 Cl at 3.08 and 3.12 Å [1 more O at 3.64 Å]. Ba3 has 8 O at 2.73 to 3.17 Å and 1 Cl at 3.30 Å [1 more O at 3.76 Å]. P1, P2 and P3 have 4 O at 1.51 to 1.66 Å. O1, O6, O7, O9 and O10 have 1 P at 1.52 to 1.54 Å and 3 Ba at 2.72 to 3.17 Å. O2 has 2 P at 1.60 and 1.64 Å (138° apart). O3 has 1 P at 1.51 Å and 2 Ba at 2.79 and 2.83 Å. O4 has 2 P at 1.61 and 1.66 Å (138° apart) and 1 Ba at 2.83 Å. O5 has 1 P at 1.52 Å and 3 Ba (1 at 2.73, 1 at 3.14 and 1 at 3.26 Å). O8 has 1 P at 1.53 Å and 3 Ba (1 at 2.69, 1 at 2.82 and 1 at 3.26 Å). Cl has 4 Ba at 3.08 to 3.30 Å. The shortest Ba–P distance is 3.43 Å.", "Formation energy: −2.688 eV per atom, from bcc Ba (space group Im-3m), black P (space group Cmce; measured enthalpies usually start from red P or else from white P, which lies higher), O₂ molecules and Cl₂ molecules.", "Magnetism: no moments survive from a start with parallel spins.", "Band gap (revPBE+D3): 5.56 eV, direct, at Γ."]}, "run_times": {"this_calculation": ["The learned potential PET-MAD, first guess at the structure, which DFT may not use (68 atoms): 23 s on 4 vCPUs (Intel Xeon).", "revPBE+D3 single point, 2 runs (68 atoms): 64 s (8 k-points, spin-polarised) and 70 s (32 k-points) on 16 vCPUs.", "revPBE+D3 relaxation (68 atoms, 8 k-points, 7 steps): 29 s on 16 vCPUs (AMD EPYC).", "revPBE+D3 single point with band energies, 2 runs (68 atoms, 8 k-points): 56 s (bands at 4 k-points) and 2.8 min (bands at 24 k-points) on 16 vCPUs (Intel Xeon).", "s-dftd3, D3 dispersion energies at several volumes (68 atoms): 1 s on 4 vCPUs (AMD EPYC).", "Together these used 1.7 vCPU-hours."]}}